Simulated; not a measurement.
{"subject": "Segregation of As in place of Si to the coincidence interface of B20 CoSi(001) with N-terminated TiN(111)", "series": ["Guests in place of Si at the coincidence interface of B20 CoSi(001) with N-terminated TiN(111), in which the guest changes", "As in place of Si at the interfaces of CoSi (B20), in which the other material or the faces that meet changes"], "method": "Plane-wave PAW r²SCAN, at a cutoff of 510 eV, with no spin–orbit coupling, zero-point energy or entropy. The periodic cell has 249 sites and one guest for every 1.15 nm² of the interface, 8.8 Å from its images. Its size is fixed, and its second interface, whose atoms are held, is 13.5 Å away across the CoSi. The learned potential PET-MAD proposed forms at the interface from 81 starts. r²SCAN relaxed 10 of those forms, mostly the likeliest to be lowest. The perfect crystal, in a cell of 128 sites, was searched likewise. Throughout, the perfect crystal included, the guest replaces one Si atom. It may prefer another sort of site, which isn't compared here. A guest beside a vacancy wasn't tried, and a large one may lie lower there. Nor was it tried on the sites of the TiN or inside that, where it may lie lower. Relaxations ran to 0.015 eV/Å, looser than the program's default, on 3 k-points with a Gaussian smearing of 0.25 eV. Each energy is a single point on 24 k-points, at a smearing of 0.15 eV, with a search for lower electronic states, extrapolated to no smearing. In those the program solves a few k-points and interpolates to the rest, which isn't its default, and the search's trials take a coarser mesh. The other cells' meshes are about as dense. The other methods are such single points on r²SCAN's lowest structures, scaled to their own volume of CoSi: PBEsol (480 eV, lengths × 1.0007) and RPBE (480 eV, lengths × 1.0174). Neighbours are an element's atoms up to 1.25 times as far as its nearest. A segregation energy is a form's energy less that of the guest's lowest form in the perfect crystal, so a negative one means that the interface binds it. Whether the guest would dissolve or precipitate isn't tested.", "known_errors": "In our tests on 6 cases at interfaces, twice the area moved the lowest segregation energy by 0.04 eV on average (8% of the mean size, and at most 0.11 eV), and the change in the work of separation by 0.07 eV on average (8% of the mean size, and at most 0.18 eV). Harder searches on other potentials found a form over 0.05 eV lower, in the bulk or at the interface, in none of 20 random cases, and on the faces in 4 of 20. None of those tests had a compound wire or SiO2. ", "lab_check": "Too few measurements could be compared to pass or fail our segregation energies at interfaces. Against the only one, a loosely measured enthalpy at Al's interface with Al₂O₃, r²SCAN bound the guest too weakly, by 57% of the measured size.", "clean_interface": {"method": "r²SCAN", "surface_cells_of_wire_and_partner": [6, 15], "angle_between_their_shortest_lattice_vectors_deg": 0.0, "wire_strain_percent": 0, "partner_principal_strains_percent": [1.5, -2.4], "wire_thickness_A": 13.5, "partner_thickness_A": 8.8, "wire_atoms_in_a_full_layer": 24, "wire_atoms_added_at_the_interface": 0, "wires_outer_layers": [{"atoms": 24, "spacing_from_the_partners_first_layer_A": 2.03}], "pairs_across_the_interface": {"Co-N": {"shortest_A": 1.83, "within_2.36_A": {"pairs_per_nm2": 7.8, "mean_A": 1.98}}, "Co-Ti": {"shortest_A": 2.67, "within_3.43_A": {"pairs_per_nm2": 9.5, "mean_A": 3.05}}, "Si-N": {"shortest_A": 1.73, "within_2.18_A": {"pairs_per_nm2": 6.9, "mean_A": 1.8}}, "Si-Ti": {"shortest_A": 2.82, "within_3.25_A": {"pairs_per_nm2": 9.5, "mean_A": 3.06}}}, "work_of_separation_J_m2": 1.67, "work_of_adhesion_against_a_perfect_face_J_m2": 1.67, "work_of_parting_one_layer_within_the_wire_J_m2": 3.31, "doubts": ["Some of these results are doubtful; see the notes after them."], "found_by": "learned potentials' searches over translations and the number of the wire's formula units, with the lowest forms relaxed in r²SCAN. The orientation and termination were chosen, and the interface was kept sharp.", "notes_on_the_results": {"doubts": ["It has an electronic state 0.53 eV a cell below the one in which it was relaxed."]}}, "doubts": ["Some of these results are doubtful; see the notes after them."], "in_the_perfect_crystal": [{"form": "in place of Si", "r²SCAN": {"site_without_the_guest": {"neighbours": "7 Co at a mean 2.35 Å and 6 Si at a mean 2.71 Å", "Voronoi_volume_A3": 10.6}, "guest_to_neighbours_A": {"Co": [2.31, 2.32, 2.32, 2.32, 2.41, 2.41, 2.41], "Si": [2.76, 2.76, 2.76, 2.77, 2.77, 2.77]}, "guest_Voronoi_volume_A3": 10.9, "largest_move_of_the_host_A": 0.06, "guest_Bader_charge_e": -0.19}}], "at_the_interface": [{"form": "in place of Si, 1.7 Å from the plane", "such_places_per_nm2": 0.87, "r²SCAN": {"site_without_the_guest": {"neighbours": "6 Co at a mean 2.32 Å, 5 Si at a mean 2.71 Å and 3 N at a mean 3.19 Å", "Voronoi_volume_A3": 11.3}, "guest_to_neighbours_A": {"Co": [2.24, 2.26, 2.34, 2.38, 2.46, 2.49], "Si": [2.69, 2.73, 2.77, 2.85, 2.95], "N": [2.76, 3.18, 3.43]}, "guest_Voronoi_volume_A3": 12.0, "largest_move_of_the_host_A": 0.13, "guest_Bader_charge_e": -0.12, "segregation_energy_eV": -0.68}}, {"form": "in place of Si, 1.8 Å from the plane", "such_places_per_nm2": 0.87, "r²SCAN": {"site_without_the_guest": {"neighbours": "6 Co at a mean 2.32 Å, 5 Si at a mean 2.69 Å and 3 N at a mean 3.18 Å", "Voronoi_volume_A3": 11.2}, "guest_to_neighbours_A": {"Co": [2.23, 2.25, 2.34, 2.38, 2.43, 2.49], "Si": [2.63, 2.77, 2.79, 2.8, 2.9], "N": [2.86, 3.19, 3.28]}, "guest_Voronoi_volume_A3": 11.9, "largest_move_of_the_host_A": 0.23, "guest_Bader_charge_e": -0.15, "segregation_energy_eV": -0.66}}, {"form": "in place of Si, 1.8 Å from the plane", "such_places_per_nm2": 0.87, "r²SCAN": {"site_without_the_guest": {"neighbours": "6 Co at a mean 2.35 Å, 5 Si at a mean 2.65 Å and 3 N at a mean 3.09 Å", "Voronoi_volume_A3": 11.2}, "guest_to_neighbours_A": {"Co": [2.28, 2.3, 2.33, 2.46, 2.46, 2.47], "Si": [2.6, 2.65, 2.74, 2.8, 2.85], "N": [2.93, 3.02, 3.13]}, "guest_Voronoi_volume_A3": 11.8, "largest_move_of_the_host_A": 0.1, "guest_Bader_charge_e": -0.21, "segregation_energy_eV": -0.6}}, {"form": "in place of Si, 1.8 Å from the plane", "such_places_per_nm2": 0.87, "r²SCAN": {"site_without_the_guest": {"neighbours": "6 Co at a mean 2.37 Å, 5 Si at a mean 2.66 Å and 3 N at a mean 3.10 Å", "Voronoi_volume_A3": 11.4}, "guest_to_neighbours_A": {"Co": [2.3, 2.3, 2.35, 2.43, 2.47, 2.6], "Si": [2.52, 2.78, 2.78, 2.79, 2.79], "N": [2.87, 3.02, 3.21]}, "guest_Voronoi_volume_A3": 11.9, "largest_move_of_the_host_A": 0.11, "guest_Bader_charge_e": -0.21, "segregation_energy_eV": -0.6}}, {"form": "in place of Si, 1.0 Å from the plane", "such_places_per_nm2": 0.87, "r²SCAN": {"site_without_the_guest": {"neighbours": "1 N at a mean 1.83 Å and 5 Co at a mean 2.42 Å", "Voronoi_volume_A3": 11.5}, "guest_to_neighbours_A": {"N": [1.98], "Co": [2.33, 2.38, 2.44, 2.49, 2.56], "Si": [2.7, 2.99, 3.03, 3.13, 3.14]}, "guest_Voronoi_volume_A3": 12.2, "largest_move_of_the_host_A": 0.13, "guest_Bader_charge_e": 0.21, "segregation_energy_eV": -0.58}}, {"form": "in place of Si, 0.9 Å from the plane (the roomiest site)", "such_places_per_nm2": 0.87, "r²SCAN": {"site_without_the_guest": {"neighbours": "1 N at a mean 1.80 Å and 5 Co at a mean 2.46 Å", "Voronoi_volume_A3": 11.7}, "guest_to_neighbours_A": {"N": [1.91], "Co": [2.34, 2.38, 2.39, 2.51, 2.84]}, "guest_Voronoi_volume_A3": 12.4, "largest_move_of_the_host_A": 0.14, "guest_Bader_charge_e": 0.25, "segregation_energy_eV": -0.54}}, {"form": "in place of Si, 0.9 Å from the plane (the tightest site)", "such_places_per_nm2": 0.87, "r²SCAN": {"site_without_the_guest": {"neighbours": "1 N at a mean 1.81 Å and 5 Co at a mean 2.34 Å", "Voronoi_volume_A3": 10.5}, "guest_to_neighbours_A": {"N": [1.97], "Co": [2.29, 2.31, 2.38, 2.38, 2.4], "Si": [2.63, 2.67, 2.68]}, "guest_Voronoi_volume_A3": 11.1, "largest_move_of_the_host_A": 0.1, "guest_Bader_charge_e": 0.14, "segregation_energy_eV": -0.09}}], "lowest_form": {"segregation_energy_eV": {"r²SCAN": -0.68, "PBEsol": -0.58, "RPBE": -0.61}, "agreement": "The methods agree on the sign. In r²SCAN, PBEsol and RPBE the interface binds the guest. They span 0.10 eV, or 15% of the largest."}, "cohesion": {"method": "The cell is parted between its two materials by 13 Å of vacuum, with a dipole correction, and relaxed. The change in the work of separation is the guest's energy on the faces less that in its lowest form at the interface (Rice and Wang's measure), so a positive one strengthens it and a negative one embrittles it. This is ideal brittle parting, with no plasticity, and it matters only as far as the guest gathers there. r²SCAN relaxed 2 of the potential's forms on the faces. The two materials stay joined at the cell's second interface.", "lab_check": "This sort missed its lab check, of the sign of a guest's effect on adhesion. With the guest in the lowest form that counted on either face, r²SCAN (in some cases r²SCAN+rVV10) had the right sign in 12 of 13 cases where it lowers a measured adhesion, and in 6 of 11 where it raises one (3 of 11 before we found values on oxides' faces unsound, and stopped counting them). With the guest kept on the wire's face those were 9 of 13 and 9 of 11. Most of the measurements are loose, and a bare face can be far more reactive than a real one.", "doubts": ["Some of these results are doubtful; see the notes after them."], "with_the_guest_on_the_face_of_the_wire": {"form": "in place of Si, 0.3 Å beyond the outermost plane of the face of CoSi", "r²SCAN": {"site_without_the_guest": {"neighbours": "5 Co at a mean 2.35 Å and 3 Si at a mean 2.65 Å"}, "guest_to_neighbours_A": {"Co": [2.38, 2.39, 2.4, 2.54, 2.54], "Si": [2.8, 2.85, 2.88]}, "largest_move_of_the_host_A": 0.09, "guest_Bader_charge_e": -0.29, "change_in_work_function_eV": -0.03, "segregation_energy_eV": -1.73}, "change_in_work_of_separation_eV_per_guest": {"r²SCAN": -1.05, "PBEsol": -0.93, "RPBE": -0.96}, "at_this_coverage": {"r²SCAN": {"J_m2": -0.15, "percent_of_the_clean_work": -8.7}}, "agreement": "The methods agree on the sign. In r²SCAN, PBEsol and RPBE it lowers the work of this parting, which may not be the easiest. They span 0.12 eV, or 11% of the largest."}, "with_the_guest_on_the_face_of_the_other_material": "No form there counted, so there's no value, though that parting may be the easier one.", "notes_on_the_results": {"doubts": ["In r²SCAN and RPBE, on the faces, the cell without the guest is magnetic, which may be an artefact."]}}, "structure": {"about": "The lowest form at the interface, relaxed in r²SCAN, in Å, from the guest outwards. The interface is normal to z.", "cell": [[8.764, 0.0, 0.0], [-4.382, 13.147, 0.0], [0.747, -0.185, 22.295]], "atoms": "As 0.00 0.00 0.00; Co -2.03 0.06 0.94; Co 2.13 0.12 0.76; Co -0.82 2.17 -0.32; Co 1.44 -1.41 -1.26; Co 0.15 0.82 -2.31; Co -0.85 -2.33 -0.26; Si 1.17 2.27 0.85; Si -2.20 0.77 -1.42; N -1.05 0.26 2.54; Si -0.74 -1.40 -2.27; Si 2.33 0.82 -1.42; Si 1.17 -2.56 0.87; N 1.84 0.30 2.57; N 0.45 -2.34 2.46; Co -3.12 -1.29 -1.07; Co 1.44 3.01 -1.42; Si -2.87 2.20 0.72; N 0.43 2.78 2.42; Ti 0.38 1.14 3.59; Si -0.71 3.00 -2.35; Si -2.85 -2.53 0.85; Ti -1.05 -1.43 3.49; Co -2.07 -0.08 -3.57; Ti 1.90 -1.41 3.49; Co 3.65 2.15 -0.03; Co 0.19 -3.54 -2.33; Co 3.49 -2.38 0.49; Co 2.34 -0.09 -3.55; N -2.58 -2.32 2.55; Si 0.13 4.38 -0.13; Si 3.62 -1.40 -2.06; Si 4.38 -0.01 0.62; Ti -2.52 1.16 3.46; Si 0.08 -0.03 -4.45; Si 1.49 -2.20 -3.58; Si -2.17 -3.64 -1.42; Si 1.47 2.14 -3.65; Si 0.04 -4.49 -0.15; Co -2.96 3.07 -1.42; Si 2.37 -3.61 -1.33; N -2.59 2.97 2.29; N -3.93 0.18 2.38; N 3.35 -2.31 2.48; Co -1.88 4.38 0.87; Ti 3.32 1.28 3.32; N 0.38 -0.61 4.82; Co -4.25 0.84 -2.33; Co 2.40 4.22 0.88; N 3.29 3.02 2.35; Co -0.78 2.11 -4.52; Co -0.79 -2.25 -4.48; Si -2.94 -2.19 -3.61; Co -1.97 -4.70 0.74; Si -2.93 2.16 -3.65; Ti -1.05 3.79 3.38; Co 2.10 -4.74 0.74; N -1.09 2.05 4.77; Ti 0.37 -4.09 3.55; N -2.52 -0.58 4.80; Ti 1.84 3.82 3.46; N 1.88 2.06 4.76; N -1.11 -4.90 2.48; Co 0.16 5.23 -2.36; Si -2.08 5.19 -1.46; Si 2.27 5.13 -1.51; N 3.31 -0.57 4.82; N 1.84 -4.95 2.58; N -1.09 -3.20 4.82; Ti -2.53 -4.10 3.50; Co -2.05 4.31 -3.62; Co -2.06 -4.43 -3.59; Co 1.41 -1.34 -5.75; N 1.85 -3.19 4.83; Co 2.33 4.28 -3.63; N -1.15 5.49 2.44; Si -4.29 4.36 -0.15; Co 1.43 -5.78 -1.46; Ti 4.75 -1.46 3.63; Ti -1.09 0.26 6.05; Co 2.35 -4.43 -3.57; Co 4.52 -3.49 -2.33; Co 3.60 -2.24 -4.48; Si -4.30 -0.03 -4.44; Ti 3.28 -4.02 3.46; Si 0.10 -4.39 -4.45; Si 0.09 4.36 -4.49; Si -0.71 -5.77 -2.34; Ti 1.86 0.31 5.99; Si -2.12 0.81 -5.86; N 1.82 5.56 2.31; Si 2.28 0.80 -5.83; Si -5.11 2.95 -2.26; Si 4.42 -4.66 0.77; Ti 0.39 -2.33 6.06; N -4.01 2.07 4.70; Co -0.71 6.48 -0.19; Si 1.52 6.35 0.72; Ti -4.03 3.88 3.47; Co -2.97 -1.33 -5.78; N 0.37 4.65 4.74; Ti 0.38 2.93 5.97; Co 1.40 3.02 -5.81; Co 0.12 0.86 -6.71; Si -0.73 -1.38 -6.64; Ti -2.52 -2.34 6.07; Ti -2.54 2.96 5.93; Co -4.21 5.20 -2.38; Si -3.19 6.30 0.89; N -2.53 4.67 4.75; Si -2.11 -3.56 -5.80; Si 3.68 -5.73 -2.24; Co -5.16 2.11 -4.53; Ti -3.98 0.34 5.97; Si 2.29 -3.58 -5.80; Co -2.97 3.02 -5.81; Ti 3.29 -2.34 6.05; Ti 0.32 6.40 3.50; N 4.72 -4.98 2.51; N 0.40 1.17 7.22; Si -0.75 2.97 -6.69; N -3.94 5.74 2.46; Ti 3.32 2.93 5.95; N 4.75 -3.21 4.85; N -1.08 -1.47 7.31; Co 0.14 -3.53 -6.66; N 0.37 -5.81 4.81; Si -4.29 4.34 -4.50; N 1.83 -1.45 7.25; Si 1.47 6.56 -3.66; Si 4.48 -4.39 -4.44; Si 3.66 -1.37 -6.63; N -2.54 1.18 7.18; Ti -2.51 6.48 3.61; Ti -1.11 -4.96 6.03; Co -0.77 6.51 -4.51; Ti 1.86 -4.93 6.02; Co -4.24 0.87 -6.74; N 3.31 1.22 7.20; Si -2.90 6.56 -3.66; Si -2.10 5.17 -5.85; Si 2.29 5.17 -5.84; N -1.09 3.81 7.18; Co -2.05 -0.05 -7.98; Ti -1.08 5.52 6.03; Co -5.17 6.43 -0.34; Co 1.42 -5.73 -5.78; Co 5.78 -5.73 -1.42; N 3.32 -5.84 4.82; Co 2.35 -0.05 -7.95; N 0.39 -4.06 7.25; N 1.84 3.80 7.19; Ti 1.85 5.56 5.95; Si 1.49 -2.22 -7.94; Si 1.47 2.16 -8.02; Co 0.13 5.21 -6.70; Ti 0.40 -0.54 8.56; N -5.47 4.72 4.72; Ti -1.11 2.06 8.38; N -2.55 -4.11 7.29; Co 4.52 -3.50 -6.66; N 4.79 -1.45 7.24; Si -2.93 -2.16 -8.04; Si -0.71 -5.78 -6.64; Si 0.04 0.04 -8.87; Si -5.09 2.98 -6.70; N 3.29 -4.05 7.29; Ti 1.88 2.03 8.55; Si -2.95 2.18 -8.22; N -3.99 3.80 7.16; Ti 3.31 -0.54 8.41; Ti -2.52 -0.69 8.68; Ti -4.01 5.58 5.97; Ti 4.76 -4.95 6.03; Ti -5.44 6.52 3.47; Co -0.77 -2.29 -8.88; Ti -1.10 -3.28 8.56; Co -2.05 4.27 -7.97; Co -2.02 -4.42 -7.91; Co 2.38 4.31 -7.96; Ti 1.87 -3.17 8.63; Co 2.35 -4.45 -7.93; Co -5.16 6.50 -4.52; Co -0.93 2.08 -9.21; Co -4.23 5.21 -6.72; Si 3.66 -5.78 -6.64; Ti -3.95 2.00 8.51; N -1.06 0.42 9.60; N 0.36 6.44 7.22; N 1.88 0.34 9.50; Ti 0.40 4.70 8.52; N 6.20 -5.84 4.78; Co 3.63 -2.23 -8.87; Si -4.27 -0.01 -8.90; Si 0.11 -4.40 -8.84; N 0.33 2.91 9.46; Si 0.02 4.41 -8.87; Co 5.79 -5.72 -5.77; N -2.52 6.44 7.20; N 0.34 -2.36 9.73; Ti -2.57 4.62 8.55; Co 1.38 -1.38 -9.95; Ti 0.40 -5.88 8.39; N -4.01 0.30 9.45; N -2.50 2.91 9.53; N -2.55 -2.40 9.67; Ti 4.77 -3.24 8.55; N 3.37 -2.17 9.59; Si 1.48 6.55 -7.95; Si 2.22 0.76 -10.19; N 3.38 2.95 9.53; Co 1.35 3.08 -10.02; Co -5.15 2.18 -9.00; Si -2.90 6.51 -8.05; Co -2.94 -1.34 -10.27; Si 4.46 -4.34 -8.79; Ti 3.22 -5.79 8.54; Si -4.21 4.39 -8.97; N -1.02 -5.13 9.55; N 1.78 -4.88 9.58; Si -2.11 -3.57 -10.14; Si 2.32 -3.58 -10.16; Co -0.79 6.51 -8.88; N -1.11 5.58 9.50; N -5.49 6.41 7.20; Si -0.66 -1.38 -11.00; Ti -5.47 4.69 8.46; Si -2.16 0.80 -10.91; N 1.81 5.51 9.53; Co 0.99 0.57 11.13; Si -0.64 3.30 -11.13; Si 2.24 5.23 -10.15; Co -3.08 3.15 -10.77; N -4.02 5.55 9.43; Co 1.48 -5.69 -10.11; Si 3.32 -1.40 -11.13; Co 1.05 -3.78 11.14; N 4.75 -4.96 9.70; Co -4.48 0.74 -11.06; Ti 6.25 -5.91 8.52; Co -5.15 6.56 -8.83; Co 0.23 5.48 -11.03; Si -4.67 3.04 11.14; Si -0.25 -5.70 11.12; Si -2.15 5.44 -11.05; Co 5.78 -5.65 -9.96; Co 5.32 -3.59 11.13; Si 3.72 -5.56 -11.00; Co -4.47 5.51 -11.04"}, "notes_on_the_results": {"doubts": ["r²SCAN gives CoSi moments here that are probably that functional's error, and which have moved its values at such interfaces by up to about 30%. So the other methods are the better guide.", "In r²SCAN, at the interface, the final single point has forces of up to 0.35 eV/Å, so the form may lie somewhat lower.", "In r²SCAN and RPBE, at the interface, the cell without the guest is magnetic, which may be an artefact."]}, "run_times": ["relaxations with the learned potential PET-MAD, which propose the guest's sites, 3 runs (128 to 249 atoms): 115 to 620 s each on 16 vCPUs (AMD EPYC).", "r²SCAN relaxation, 2 runs (128 atoms): 131 to 212 s each on 8 vCPUs (AMD EPYC).", "r²SCAN single point, with a search for lower electronic states, in the DFT code, 3 runs (128 to 249 atoms): 32 to 436 s each on one H200.", "r²SCAN single point, with a search for lower electronic states, in the DFT code (128 atoms): 602 s on 16 vCPUs (AMD EPYC).", "PBEsol stresses of the perfect crystal, for its lattice, in the DFT code (8 atoms): 11 s on 16 vCPUs (AMD EPYC).", "PBEsol single point, with a search for lower electronic states, in the DFT code (128 atoms): 220 s on 16 vCPUs (AMD EPYC).", "PBEsol single point, with a search for lower electronic states, in the DFT code, 3 runs (128 to 249 atoms): 21 to 63 s each on one H200.", "RPBE stresses of the perfect crystal, for its lattice, in the DFT code (8 atoms): 11 s on 16 vCPUs (AMD EPYC).", "RPBE single point, with a search for lower electronic states, in the DFT code (128 atoms): 352 s on 16 vCPUs (AMD EPYC).", "RPBE single point, with a search for lower electronic states, in the DFT code, 5 runs (128 to 249 atoms): 24 to 195 s each on one H100.", "r²SCAN relaxation (249 atoms): 18 s on one H200.", "r²SCAN relaxation, 11 runs (249 atoms): 313 to 1,009 s each on 16 vCPUs (AMD EPYC, Intel Xeon).", "r²SCAN single point, with a search for lower electronic states, in the DFT code, 7 runs (249 atoms): 1,483 to 5,706 s each on 32 vCPUs (AMD EPYC, Intel Xeon).", "PBEsol single point, with a search for lower electronic states, in the DFT code, 3 runs (249 atoms): 34 to 100 s each on one H100.", "r²SCAN relaxation, 4 runs (249 atoms): 40 to 47 s each on one H100.", "r²SCAN single point, with a search for lower electronic states, in the DFT code, 2 runs (249 atoms): 150 to 159 s each on one H100.", "RPBE single point, with a search for lower electronic states, in the DFT code (249 atoms): 125 s on one H200."]}